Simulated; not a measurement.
{"formula": "AgScS2", "space_group": "P-3m1", "property": "self-trapping of a carrier as a small polaron", "of": {"carrier": "electron"}, "method": {"name": "r²SCAN supercell at one k-point, searched from several distortions in PBEsol, with the carrier's self-interaction avoided by taking its energy from an orbital of the distorted, neutral cell and its forces from a run with a twentieth of it", "program": "VASP 6.6.1, with our DFT code for the permittivities", "known_error": "In 34 cases in oxides and halides, of which only three were free holes, it agreed with measurement on whether a carrier traps itself."}, "notes": ["A starting distortion around a single atom was calculated for Sc, and for no other element.", "The remaining notes are on the crystal's structure and ground state.", "r²SCAN puts Cu's and Ag's filled d levels too high, so such a compound's gap is typically 0.6 to 1.1 eV too narrow, and can close."], "caution": "Some of these results are doubtful; see the notes after them.", "values": {"trapping_energy_eV": 0.0}, "structure": {"cell": {"a": 3.718, "c": 6.434}, "sites": [["Ag", "1a", 0, 0, 0], ["Sc", "1b", 0, 0, 0.5], ["S", "2d", "1/3", "2/3", 0.2739]], "relaxed_in": "r²SCAN", "starting_structure": "a calculated one from the Open Quantum Materials Database"}, "ground_state": {"method": "r²SCAN", "program": "our DFT code", "energy_above_hull_meV_per_atom": 0, "magnetic_order": "none"}, "notes_on_the_results": {"notes": ["The supercell has 48 atoms, and its images lie 9.8 Å apart. In that cell, at one mean-value k-point, away from Γ, VASP relaxed two starting distortions with PBEsol, in which none bound the electron, and then the likeliest of them with r²SCAN. In r²SCAN, at that k-point, the undistorted cell's lowest empty orbital is 86% on Sc, 7% on S and 7% on Ag, counting only what lies within spheres about the atoms, which would miss much of it if it is s-like.", "No self-trapped electron was found. From the likeliest starting structure it spread too far to count as localised in both functionals, even when the forces that it exerts on the atoms were artificially increased. So the trapping energy is given as 0. A large polaron, wider than the cell, isn't ruled out.", "Another form of this crystal is 4 meV per atom lower, so this one may be unstable to a distortion that this supercell can't hold."]}, "run_times": {"this_property": ["Our DFT code, r²SCAN single point (4 atoms, 144 k-points): 7 s on 4 vCPUs (Intel Xeon).", "Our DFT code, r²SCAN DFPT Γ-point phonons, permittivity and Born charges with their ground state (4 atoms, 243 k-points, further k-points of its own for the field's response): 41 s on 4 vCPUs (AMD EPYC).", "Our DFT code, r²SCAN DFPT Γ-point phonons with their ground state (4 atoms, 972 k-points): 13 s on 16 vCPUs (AMD EPYC)."]}}